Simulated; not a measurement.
{"series": "Sc(CH3NC(CH3)NCH2)(Me-amd)* → Sc(Me-amd)* + CH3NC(CH3)NCH2* (Me-amd is N,N'-dimethylacetamidinate, C4H9N2), on the clean faces of conductors", "what_changes": "the face", "about": "These values are gathered from the members' own records, and the series may have further members that aren't given here. A pair of members is compared in the methods that have both. The methods disagree on it if two put it in opposite orders, each by more than any stated margin, and it's otherwise too close to tell if one is within that margin. Signs are counted likewise. A percentage is null where the mean size is within the margin. Agreement between methods doesn't show that they're right.", "quantities": [{"quantity": "the reaction's energy, in eV", "methods_and_checks": ["Plane-wave PAW DFT. rev-vdW-DF2 made the structures and vibrations, from starts that learned potentials proposed, and r²SCAN+rVV10, optB88-vdW and RPBE are single points on those structures. optB88-vdW is close kin to rev-vdW-DF2, so their agreement shows little, and RPBE has no dispersion, so it binds large fragments too weakly. A star marks what is adsorbed. Each fragment is alone in its cell on a clean face, where a film that grows is crowded and rough. Energies are electronic, with no zero-point energy unless they say so. Against 9 binding energies of H, O and small molecules on Ru, Rh and Ir, derived from measurements, the mean absolute error was 0.33 eV (29% of the mean size) in rev-vdW-DF2, 0.49 (43%) in r²SCAN+rVV10, 0.33 (29%) in optB88-vdW and 0.29 (25%) in RPBE. In rev-vdW-DF2, all of them were too strong. RPBE's error is mostly that of NH₃ and two alkanes, which it binds too weakly or not at all. In rev-vdW-DF2, 7 differences between them of over 0.2 eV (0.61 on average) were 25% off, and 100% had the right sign. So rev-vdW-DF2 missed our pass mark (0.2 eV and 25%, with differences under 50% off and 85% right in sign). Trends between faces are barely tested. No measured case had a halogen, a precursor or a large ligand, or was on Mo or a compound. In all 26 whole reactions that were checked against tabulated enthalpies (of metal halides, carbonyls and RuO₄), all four methods put the way from the gaseous precursor to the film too far uphill, by a mean 1.6 to 1.9 eV a molecule (47% to 57% of the mean size). Their spread doesn't show this error, and how it's shared among the steps is unknown."], "members": [{"member": "Al₃Sc(111)", "rev-vdW-DF2": 0.49, "r²SCAN+rVV10": 0.42, "optB88-vdW": 0.55, "RPBE": 0.59}, {"member": "ScSi(010)", "rev-vdW-DF2": 1.68, "r²SCAN+rVV10": 1.64, "optB88-vdW": 1.69, "RPBE": 1.36}], "agreement": {"margin": 0.05, "all methods but RPBE": {"on_each_member's_sign": {"agree": 2, "disagree": 0}, "on_each_pair's_order": {"agree": 1, "disagree": 0}}, "all methods": {"on_each_member's_sign": {"agree": 2, "disagree": 0}, "on_each_pair's_order": {"agree": 1, "disagree": 0}}, "r²SCAN+rVV10 against rev-vdW-DF2": {"on_each_member's_sign": {"agree": 2, "disagree": 0}, "on_each_pair's_order": {"agree": 1, "disagree": 0}, "mean_difference": -0.055, "mean_absolute_difference_as_percent_of_the_mean_size": 5.1, "mean_absolute_difference_in_changes_between_members_as_percent_of_their_mean_size": 2.5}, "optB88-vdW against rev-vdW-DF2": {"on_each_member's_sign": {"agree": 2, "disagree": 0}, "on_each_pair's_order": {"agree": 1, "disagree": 0}, "mean_difference": 0.035, "mean_absolute_difference_as_percent_of_the_mean_size": 3.2, "mean_absolute_difference_in_changes_between_members_as_percent_of_their_mean_size": 4.2}, "RPBE against rev-vdW-DF2": {"on_each_member's_sign": {"agree": 2, "disagree": 0}, "on_each_pair's_order": {"agree": 1, "disagree": 0}, "mean_difference": -0.11, "mean_absolute_difference_as_percent_of_the_mean_size": 19.4, "mean_absolute_difference_in_changes_between_members_as_percent_of_their_mean_size": 35.3}}}, {"quantity": "the barrier, as the rise from the reactants to the highest of them, the top and the products, in eV", "methods_and_checks": ["Plane-wave PAW DFT. rev-vdW-DF2 made the structures and vibrations, from starts that learned potentials proposed, and r²SCAN+rVV10, optB88-vdW and RPBE are single points on those structures. optB88-vdW is close kin to rev-vdW-DF2, so their agreement shows little, and RPBE has no dispersion, so it binds large fragments too weakly. A star marks what is adsorbed. Each fragment is alone in its cell on a clean face, where a film that grows is crowded and rough. Energies are electronic, with no zero-point energy unless they say so. Against 15 barriers of small molecules on Ru, Rh, Ir and NiAl, derived from measurements (three are those of functionals that match molecular beams, one of them RPBE), the mean absolute error was 0.41 eV (46% of the mean size) in rev-vdW-DF2, 0.50 (55%) in r²SCAN+rVV10, 0.35 (39%) in optB88-vdW and 0.16 (18%) in RPBE. On average rev-vdW-DF2 put the 7 from the gas 0.56 eV (77%) too low, the 5 splittings on the surface 0.29 eV (31%) too low and the 3 recombinations 0.28 eV (22%) too high. In rev-vdW-DF2, 29 differences between them of over 0.2 eV (0.87 on average) were 58% off, and 86% had the right sign. So rev-vdW-DF2 missed our pass mark (0.2 eV and 25%, with differences under 50% off and 85% right in sign). RPBE met it. Trends between faces are barely tested. No measured case had a halogen, a precursor or a large ligand, or was on Mo or a silicide. In all 26 whole reactions that were checked against tabulated enthalpies (of metal halides, carbonyls and RuO₄), all four methods put the way from the gaseous precursor to the film too far uphill, by a mean 1.6 to 1.9 eV a molecule (47% to 57% of the mean size). Their spread doesn't show this error, and how it's shared among the steps is unknown."], "members": [{"member": "Al₃Sc(111)", "rev-vdW-DF2": 0.91, "r²SCAN+rVV10": 0.91, "optB88-vdW": 0.92, "RPBE": 1.4}, {"member": "ScSi(010)", "rev-vdW-DF2": 2.13, "r²SCAN+rVV10": 2.12, "optB88-vdW": 2.1, "RPBE": 2.08}], "agreement": {"margin": 0.05, "all methods but RPBE": {"on_each_member's_sign": {"agree": 2, "disagree": 0}, "on_each_pair's_order": {"agree": 1, "disagree": 0}}, "all methods": {"on_each_member's_sign": {"agree": 2, "disagree": 0}, "on_each_pair's_order": {"agree": 1, "disagree": 0}}, "r²SCAN+rVV10 against rev-vdW-DF2": {"on_each_member's_sign": {"agree": 2, "disagree": 0}, "on_each_pair's_order": {"agree": 1, "disagree": 0}, "mean_difference": -0.005, "mean_absolute_difference_as_percent_of_the_mean_size": 0.3, "mean_absolute_difference_in_changes_between_members_as_percent_of_their_mean_size": 0.8}, "optB88-vdW against rev-vdW-DF2": {"on_each_member's_sign": {"agree": 2, "disagree": 0}, "on_each_pair's_order": {"agree": 1, "disagree": 0}, "mean_difference": -0.01, "mean_absolute_difference_as_percent_of_the_mean_size": 1.3, "mean_absolute_difference_in_changes_between_members_as_percent_of_their_mean_size": 3.3}, "RPBE against rev-vdW-DF2": {"on_each_member's_sign": {"agree": 2, "disagree": 0}, "on_each_pair's_order": {"agree": 1, "disagree": 0}, "mean_difference": 0.22, "mean_absolute_difference_as_percent_of_the_mean_size": 17.8, "mean_absolute_difference_in_changes_between_members_as_percent_of_their_mean_size": 44.3}}}]}